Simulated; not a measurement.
{"formula": "C5H11NO", "space_group": "Fdd2", "property": "orbital make-up of the electronic states", "method": {"name": "r²SCAN+rVV10, with Löwdin's projections of the states", "program": "our DFT code", "known_error": "In our tests on 61 crystals, our DFT code and VASP agreed within 0.05 eV on a centre and 1 point on a share nine times in ten, but another choice of orbitals often changes a share by 10 to 60% of itself, and typically moves a centre by 0.1 eV, or by 0.3 for an early metal's d and 0.7 for a metal's p."}, "notes": ["Our DFT code projects the states on free atoms' orbitals, made orthogonal by Löwdin's method, and our own script averages over energy, so counts and shares are approximate.", "A shell's centre is the mean energy of the middle 80% of its filled states, over all its element's atoms, and its marks are the means around their 10% and 90% points. Its count includes its share of the bonds, so a formally empty shell has one too.", "Energies are from the valence-band top, and states are counted down to −12 eV. A shell may have gaps between its marks, so its centre is a mean and needn't be a level. Weight in a distant band can pull a mark far out, and the centre too.", "The shares of the highest filled and the lowest empty state are means over any states that are degenerate with them. Those within 0.3 eV can differ, since a flatter band nearby can outweigh that state.", "The remaining notes are on the crystal's structure and ground state.", "In a crystal of molecules, the gap in r²SCAN+rVV10 was typically 35 to 45% narrower than by G₀W₀ in our tests."], "caution": "Some of these results are doubtful; see the notes after them.", "structure": {"cell": {"a": 18.451, "b": 20.541, "c": 5.866}, "sites": [["C", "16b", 0.0452, 0.1005, 0], ["C", "16b", 0.0747, 0.068, 0.2131], ["C", "16b", 0.0989, 0.3063, 0.0357], ["C", "16b", 0.1072, 0.1171, 0.839], ["C", "16b", 0.1211, 0.0092, 0.1533], ["H", "16b", 0.0095, 0.0655, 0.9107], ["H", "16b", 0.0192, 0.3241, 0.4288], ["H", "16b", 0.0299, 0.0538, 0.3251], ["H", "16b", 0.0427, 0.2365, 0.2038], ["H", "16b", 0.0539, 0.3177, 0.9217], ["H", "16b", 0.0869, 0.4706, 0.5785], ["H", "16b", 0.0858, 0.1381, 0.6815], ["H", "16b", 0.1079, 0.1036, 0.3051], ["H", "16b", 0.108, 0.4038, 0.1703], ["H", "16b", 0.1043, 0.2391, 0.5575], ["H", "16b", 0.1159, 0.0212, 0.696], ["O", "16b", 0.0046, 0.1557, 0.0664], ["N", "16b", 0.0705, 0.2778, 0.2467]], "relaxed_in": "r²SCAN+rVV10", "starting_structure": "a measured one from the Crystallography Open Database"}, "values": {"filled_shells": {"C 2p": {"electrons_per_atom": 2.9, "centre_eV": -4.93, "lower_mark_eV": -9.0, "upper_mark_eV": -2.3}, "H 1s": {"electrons_per_atom": 0.7, "centre_eV": -5.24, "lower_mark_eV": -10.0, "upper_mark_eV": -1.8}, "O 2p": {"electrons_per_atom": 4.8, "centre_eV": -3.48, "lower_mark_eV": -8.1, "upper_mark_eV": -0.6}, "N 2p": {"electrons_per_atom": 3.8, "centre_eV": -4.15, "lower_mark_eV": -9.0, "upper_mark_eV": -0.2}}, "shares_within_0.3_eV_of_the_valence_band_top_percent": {"N 2p": 52, "O 2p": 18, "H 1s": 15, "C 2p": 11, "the rest": 5}, "shares_within_0.3_eV_of_the_conduction_band_bottom_percent": {"H 1s": 43, "C 2p": 14, "O 2p": 1, "N 2p": 1, "the rest": 42}, "shares_of_the_highest_filled_state_percent": {"N 2p": 52, "O 2p": 17, "H 1s": 14, "C 2p": 11, "the rest": 5}, "shares_of_the_lowest_empty_state_percent": {"H 1s": 50, "C 2p": 11, "N 2p": 1, "the rest": 38}}, "ground_state": {"method": "r²SCAN+rVV10", "program": "our DFT code", "energy_above_hull_meV_per_atom": 107, "magnetic_order": "none"}, "notes_on_the_results": {"notes": ["What a shell has below the lowest energy that is counted, as in the 2s bands of N, O and F, is left out, so its count can be short. That limit may run through a band here, so the marks and centres of H 1s may depend on it.", "The rest of the states lies in shells that aren't named, such as most elements' outer s, or in no orbital, as between the atoms. At the conduction-band bottom it is so large that the named shells are a poor description.", "The remaining notes are on the crystal's structure and ground state.", "Its volume ends 6% smaller than in the measured structure from which it began. The calculation leaves out thermal and zero-point expansion.", "Another structure of this formula, a measured one (COD 4318476) in space group P2_1/c, made of separate C₅H₁₁ON molecules whose atoms are bonded differently, lies 57 meV per atom below the crystal."]}, "run_times": {"this_property": ["Our DFT code, r²SCAN+rVV10 single point with density of states (72 atoms, 5×5×5 k-mesh, 11×11×11 k-mesh for the density of states): 4.9 min on 16 vCPUs (AMD EPYC)."]}}